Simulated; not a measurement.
{"formula": "RbAuO2", "space_group": "Cmcm", "property": "infrared spectrum", "method": {"name": "r²SCAN, from the harmonic vibrations at Γ and the Born charges", "program": "dft", "known_error": "In our tests of r²SCAN on 200 measured infrared and Raman lines of 41 crystals, half of the frequencies were within 1.6% and nine in ten within 7%, soft ones worst, but no intensity was compared with a measurement."}, "notes": ["By symmetry, the optical modes are 4Ag + 3B1g + B2g + 4B3g, seen in Raman spectra alone; 3B1u + 3B2u + 2B3u, seen in infrared spectra alone; and Au, seen in neither.", "Only a few kinds of bond are examined in naming a mode's motion, so it may also stretch others.", "The lines are at their harmonic, transverse frequencies. Stability away from Γ wasn't calculated. Intensities are areas, averaged over directions and for a mole of the formula as it's written. A relative one has the largest as 100, and is null where symmetry forbids the line. Brackets give the direction of the field that is absorbed. Only the main shares of the kinetic energy are given.", "The values leave out spin–orbit coupling.", "The remaining notes are on the crystal's structure and ground state.", "In our tests on compounds of Rh, Ir, Pd, Pt or Au with oxygen or a halogen, the gap in r²SCAN was typically 30 to 50% narrower than HSE06's, which may itself be too wide."], "structure": {"cell": {"a": 4.674, "b": 12.279, "c": 6.034}, "sites": [["Rb", "4c", 0, 0.2, 0.25], ["Au", "4c", 0, 0.4975, 0.25], ["O", "8f", 0, 0.3921, -0.0048]], "relaxed_in": "r²SCAN", "starting_structure": "a measured one from the Crystallography Open Database"}, "values": {"infrared_active_lines": 8, "strongest_line_cm-1": 550, "its_intensity_km_per_mol": 1210, "total_intensity_km_per_mol": 1572, "highest_polar_longitudinal_frequency_cm-1": 673, "lines": [{"frequency_cm-1": 65, "symmetry": "B1u (∥ c)", "relative_intensity": 0, "raman_active": false, "kinetic_energy": "Rb 73%, Au 24%"}, {"frequency_cm-1": 67, "symmetry": "B1g", "relative_intensity": null, "raman_active": true, "kinetic_energy": "Rb 67%, O 30%"}, {"frequency_cm-1": 86, "symmetry": "B3g", "relative_intensity": null, "raman_active": true, "kinetic_energy": "Rb 100%"}, {"frequency_cm-1": 87, "symmetry": "B3u (∥ a)", "relative_intensity": 2, "raman_active": false, "kinetic_energy": "Rb 73%, Au 26%"}, {"frequency_cm-1": 95, "symmetry": "Ag", "relative_intensity": null, "raman_active": true, "kinetic_energy": "Rb 100%"}, {"frequency_cm-1": 103, "symmetry": "Au", "relative_intensity": null, "raman_active": false, "kinetic_energy": "O 100%"}, {"frequency_cm-1": 108, "symmetry": "B1g", "relative_intensity": null, "raman_active": true, "kinetic_energy": "Au 97%"}, {"frequency_cm-1": 115, "symmetry": "B2u (∥ b)", "relative_intensity": 3, "raman_active": false, "kinetic_energy": "Rb 73%, Au 24%"}, {"frequency_cm-1": 119, "symmetry": "B1g", "relative_intensity": null, "raman_active": true, "kinetic_energy": "O 69%, Rb 31%"}, {"frequency_cm-1": 154, "symmetry": "Ag", "relative_intensity": null, "raman_active": true, "kinetic_energy": "Au 92%"}, {"frequency_cm-1": 256, "symmetry": "B3g", "relative_intensity": null, "raman_active": true, "kinetic_energy": "Au 94%"}, {"frequency_cm-1": 280, "symmetry": "B2g", "relative_intensity": null, "raman_active": true, "kinetic_energy": "O 100%"}, {"frequency_cm-1": 286, "symmetry": "B3u (∥ a)", "relative_intensity": 3, "raman_active": false, "kinetic_energy": "O 88%"}, {"frequency_cm-1": 493, "symmetry": "B1u (∥ c)", "relative_intensity": 3, "raman_active": false, "kinetic_energy": "O 99%", "motion": "stretches Au–O"}, {"frequency_cm-1": 532, "symmetry": "Ag", "relative_intensity": null, "raman_active": true, "kinetic_energy": "O 92%", "motion": "stretches Au–O"}, {"frequency_cm-1": 548, "symmetry": "B3g", "relative_intensity": null, "raman_active": true, "kinetic_energy": "O 100%", "motion": "stretches Au–O"}, {"frequency_cm-1": 550, "symmetry": "B1u (∥ c)", "relative_intensity": 100, "raman_active": false, "kinetic_energy": "O 88%", "motion": "stretches Au–O"}, {"frequency_cm-1": 574, "symmetry": "Ag", "relative_intensity": null, "raman_active": true, "kinetic_energy": "O 100%", "motion": "stretches Au–O"}, {"frequency_cm-1": 583, "symmetry": "B3g", "relative_intensity": null, "raman_active": true, "kinetic_energy": "O 94%", "motion": "stretches Au–O"}, {"frequency_cm-1": 596, "symmetry": "B2u (∥ b)", "relative_intensity": 15, "raman_active": false, "kinetic_energy": "O 89%", "motion": "stretches Au–O"}, {"frequency_cm-1": 605, "symmetry": "B2u (∥ b)", "relative_intensity": 3, "raman_active": false, "kinetic_energy": "O 98%", "motion": "stretches Au–O"}]}, "ground_state": {"method": "r²SCAN", "program": "dft", "energy_above_hull_meV_per_atom": 0, "magnetic_order": "none"}, "notes_on_the_results": {"notes": ["The Born charges, as means over directions and each element's atoms, are 1.25 for Rb, 2.05 for Au and −1.65 for O. A line's dipole needn't follow from the mean Born charges, since their principal values run from −0.07 to 5.01 for Au and from −3.03 to −0.57 for O."]}, "run_times": {"this_property": ["r²SCAN DFPT Γ-point phonons, permittivity and Born charges with their ground state (8 atoms, 96 k-points, further k-points of its own for the field's response): 23 s on 16 vCPUs (Intel Xeon)."]}}